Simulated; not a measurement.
{"formula": "La4TiO4Se4", "space_group": "C2/m", "property": "Seebeck coefficient against doping and temperature", "of": {"carriers": "holes"}, "method": {"name": "Boltzmann equation at a constant relaxation time, on r²SCAN's bands with spin–orbit coupling", "program": "The DFT code and BoltzTraP2 26.3.1", "known_error": "In our tests on 18 doped crystals with gaps under 1 eV in r²SCAN, it missed 76 measured coefficients by 24 μV/K in the median, and nine in ten by under 100."}, "notes": ["BoltzTraP2 interpolated the bands from 401 k-points that symmetry leaves distinct, and misses further points near the edges by about 1 meV.", "Each mass is that of one parabolic band with as many holes and the same conductivity or Seebeck coefficient. Those are of the holes alone, and count the undoped crystal's own among them.", "While one sign of carrier conducts, the coefficient depends on how the relaxation time changes with energy, and not on its length. The second set of values has scattering in proportion to the density of states, which in doped crystals missed measurements by more, nearly always falling short, and sometimes had the wrong sign.", "The highest power factor is sought among the dopings of 10¹⁷ to 10²¹ per cm³ that give the coefficient the carriers' own sign, and leave the Fermi level within 0.5 eV of the gap.", "Doping only moves the Fermi level in the static crystal's bands, which is crude at 10²¹ per cm³. Phonon drag and polarons are left out, and whether the crystal can be so doped or so heated isn't calculated."], "caution": "Some of these results are doubtful; see the notes after them.", "values": {"net_doping_per_cm3": [1e+18, 1e+19, 1e+20, 1e+21], "seebeck_coefficient_microvolt_per_K": {"300 K": [621, 424, 238, 74], "600 K": [603, 506, 310, 119], "900 K": [-172, 253, 343, 153]}, "seebeck_coefficient_with_scattering_by_density_of_states_microvolt_per_K": {"300 K": [506, 310, 139, 36], "600 K": [459, 434, 243, 78], "900 K": [-398, -40, 292, 126]}, "seebeck_coefficient_by_axis_microvolt_per_K": {"best conducting": {"300 K": [623, 426, 238, 70], "600 K": [692, 498, 300, 102], "900 K": [-452, 508, 326, 122]}, "second": {"300 K": [626, 431, 253, 110], "600 K": [202, 559, 373, 197], "900 K": [558, -172, 408, 245]}, "third": {"300 K": [602, 404, 213, 61], "600 K": [689, 498, 302, 127], "900 K": [539, 524, 351, 163]}}, "conductivity_over_relaxation_time_1e18_per_ohm_m_s": {"300 K": [0.021, 0.21, 2.0, 15], "600 K": [0.015, 0.14, 1.4, 11], "900 K": [0.14, 0.15, 0.99, 8.1]}, "conductivity_over_relaxation_time_by_axis_1e18_per_ohm_m_s": {"best conducting": {"300 K": [0.052, 0.52, 4.9, 36], "600 K": [0.035, 0.33, 3.2, 25], "900 K": [0.3, 0.26, 2.2, 17]}, "second": {"300 K": [0.0064, 0.063, 0.58, 5.1], "600 K": [0.0083, 0.054, 0.54, 5.2], "900 K": [0.1, 0.17, 0.56, 5.5]}, "third": {"300 K": [0.0055, 0.054, 0.5, 2.6], "600 K": [0.0032, 0.031, 0.3, 2.1], "900 K": [0.01, 0.025, 0.21, 1.8]}}, "undoped_seebeck_coefficient_microvolt_per_K": {"600 K": -262, "900 K": -223}, "undoped_seebeck_coefficient_with_scattering_by_density_of_states_microvolt_per_K": {"600 K": -491, "900 K": -421}, "undoped_seebeck_coefficient_by_axis_microvolt_per_K": {"best conducting": {"600 K": -695, "900 K": -462}, "second": {"600 K": 780, "900 K": 559}, "third": {"600 K": 707, "900 K": 530}}, "undoped_conductivity_over_relaxation_time_1e18_per_ohm_m_s": {"600 K": 0.0078, "900 K": 0.14}, "undoped_conductivity_over_relaxation_time_by_axis_1e18_per_ohm_m_s": {"best conducting": {"600 K": 0.017, "900 K": 0.33}, "second": {"600 K": 0.0063, "900 K": 0.092}, "third": {"600 K": 0.00061, "900 K": 0.0094}}, "undoped_carriers_of_each_sign_per_cm3": {"600 K": 1.8e+17, "900 K": 3.9e+18}, "fermi_level_below_the_valence_band_top_eV": {"300 K": [-0.11, -0.05, 0.01, 0.11], "600 K": [-0.3, -0.19, -0.06, 0.08], "900 K": [-0.4, -0.33, -0.16, 0.04]}, "conductivity_mass_in_electron_masses": {"300 K": [1.3, 1.3, 1.4, 1.9], "600 K": [2.0, 2.0, 2.1, 2.7], "900 K": [2.8, 2.8, 2.9, 3.5]}, "seebeck_mass_in_electron_masses": {"300 K": [2.7, 2.7, 2.8, 2.5], "600 K": [2.6, 2.6, 2.6, 2.2], "900 K": [2.3, 2.3, 2.3, 2.1]}, "highest_power_factor_over_relaxation_time_1e10_W_per_m_K2_s": {"300 K": 14, "600 K": 19, "900 K": 20}, "doping_at_that_power_factor_per_cm3": {"300 K": 3e+20, "600 K": 4e+20, "900 K": 6e+20}, "seebeck_coefficient_at_that_power_factor_microvolt_per_K": {"300 K": 159, "600 K": 188, "900 K": 191}, "gap_of_these_bands_eV": 0.78}, "structure": {"cell": {"a": 16.536, "b": 3.924, "c": 10.017, "beta": 117.81}, "sites": [["La", "4i", 0.2245, 0, 0.3222], ["La", "4i", 0.4762, 0, 0.6724], ["Ti", "2a", 0, 0, 0], ["O", "4i", 0.0497, 0, 0.2126], ["O", "4i", 0.3176, 0, 0.5914], ["Se", "4i", 0.1154, 0, 0.6292], ["Se", "4i", 0.3854, 0, 0.9823]], "relaxed_in": "r²SCAN", "starting_structure": "a calculated one, made by putting other elements into a structure from the Materials Project or the Crystallography Open Database and relaxing it with the learned potential PET-OMat"}, "ground_state": {"method": "r²SCAN", "program": "dft", "energy_above_hull_meV_per_atom": 17, "magnetic_order": "none"}, "notes_on_the_results": {"notes": ["The undoped crystal's own electrons and holes change the coefficient by 10 μV/K or more up to 10¹⁸ per cm³ at 600 K and up to 10¹⁹ at 900 K, and the second set's often at heavier doping and lower temperature too. Those values, of which some even have their sign reversed, hang on the gap, and on giving electrons and holes the same relaxation time. r²SCAN usually makes a gap too narrow. HSE06 gives these bands a gap of 1.42 eV.", "The bands have a gap of 0.78 eV, against a gap of 0.83 eV without spin–orbit coupling. r²SCAN puts empty f bands too low and filled ones too high, so these results would be unreliable if the narrow f bands of La lay near a band edge, which this calculation doesn't tell.", "Within 0.3 eV of their top, the valence bands have maxima at Γ (one valley), at the zone-boundary point k = (1, 0, 0) (one valley, 0.04 eV lower), at Γ (one valley, 0.22 eV lower) and at the zone-boundary point k = (1, 0, 0) (one valley, 0.22 eV lower). Here k is in the reciprocal axes of the conventional cell. Valleys with a barrier of under 15 meV between them count as one.", "The undoped values hang on the gap, and the coefficient above all on the assumption that electrons and holes have the same relaxation time. At 300 K the gap is too wide for the sums to give them.", "The values without an axis are for grains of all orientations side by side. In so low a symmetry the axes are the conductivity's principal ones, which are found anew at each doping and temperature. It can conduct under 5% as well along the third as it does at best, so the coefficient there is of little use, and a few carriers of the other sign can set it.", "The remaining notes are on the crystal's structure and ground state.", "At its size, the gap in r²SCAN is typically 20 to 40% too narrow, by our tests, and can be under half the real one."]}, "run_times": {"this_property": ["r²SCAN+SOC single point with band energies, 3 runs (13 atoms, 81 k-points): from 30 s (bands at 43 k-points) to 2.6 min (bands at 256 k-points) on 16 vCPUs (AMD EPYC), summing to 4.1 min.", "BoltzTraP2, band interpolation and Boltzmann transport (13 atoms, 10 bands, 401 irreducible k-points): 6 s on 4 vCPUs (Intel Xeon).", "BoltzTraP2, band interpolation and search for valleys (13 atoms, 10 bands, 401 irreducible k-points): 4 s on 4 vCPUs (Intel Xeon).", "Together these used 67 vCPU-minutes."]}}